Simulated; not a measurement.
{"formula": "Si3N4", "crystal": "β-Si3N4", "space_group": "P6_3/m", "property": "how much a point defect lowers the lattice thermal conductivity", "of": {"defect": "S on N's site", "site": "2c (0.3333, 0.6667, 0.25)", "charge": 1, "unpaired_electrons": 0, "guest's_distance_from_that_site_in_r²SCAN_Å": 0.0, "masses_amu": {"S": 32.1, "N": 14.0}, "1e20_per_cm3_as_percent_of_the_atoms": 0.1}, "series": ["Defects on N's site in β-Si3N4, at a charge of +1, as scatterers of heat", "S on N's site in β-Si3N4, at each charge, as a scatterer of heat", "S on N's site in different crystals, at a charge of +1, as a scatterer of heat"], "method": {"programs": "VASP 6.6.1 for the forces, phono3py 4.13 for three-phonon scattering and the Boltzmann equation, FourPhonon 1.3 for four-phonon scattering, and our own scripts for the sum over the three lowest branches, isotope scattering (by Tamura's formula), relaxations, force constants and T-matrix", "steps": ["The defect's spin and starting structure were taken from a separate search of ours in VASP, among several structures. By that search's energies in r²SCAN, set against HSE06's band edges, this is its stable charge for Fermi levels from 0 to 3.96 eV above the valence-band top, in a gap of 5.77 eV.", "It was relaxed in r²SCAN in supercells of 84 and 210 sites, and from r²SCAN's structure in HSE06 and in PBEsol in 84, each at that method's own lattice constants, in a uniform background charge. Its distances and stretching constants are given for the large supercell in r²SCAN, and for the small one in the other two.", "In each of those, force constants were calculated for the guest and its first neighbours, and for any far-moved or spin-bearing atoms and their neighbours, by moves of ±0.02 Å, with symmetry used for equivalent atoms. In r²SCAN's small supercell that was done for the nearest 21 atoms, out to about the second neighbours, and every method takes the outer ones' part from there. HSE06 and PBEsol take the change from the small supercell to the large one from r²SCAN. Further out, to about 9 Å, the change in the force constants comes from the defect's strain and the pure crystal's third-order constants.", "Each phonon's rate of scattering is the T-matrix's, which holds to all orders for one defect in an endless crystal (after Mingo and others, 2010). It's averaged over the defect's orientations, multiplied by the concentration, and added to the phonon's other rates. A rate that is given for a frequency is a weighted mean over the phonons within about 12% of it, each scaled to it as the fourth power (or within about 20% and as the square, for the pure crystal's). So near a sharp resonance it can be far from the rate at that very frequency. Mass and bonds interfere, so their separate parts don't add up to the whole. A resonance here is a frequency at which one scattering channel's phase shift rises through an odd multiple of π/2, where that channel scatters as strongly as it can. It may be sharp or very broad, and is counted only if the shift goes on by at least 0.1π before it falls back. The shifts are found with the crystal's spectrum smoothed over about 0.2% of its highest frequency, so a resonance that needs a sharper feature of that spectrum, such as a flat band's edge, isn't counted. In 200 tests on coarser grids of frequencies and wavevectors, 96% gave the same result within 3%. In the others the lowest resonance moved by up to 60%, or was found on only one grid.", "The pure crystal was relaxed in each method, at 0 K and with no thermal expansion. HSE06's was relaxed in r²SCAN with the hybrid's change in the forces and stress added, as found in a supercell of 84 atoms.", "Its harmonic force constants come from moving each atom by ±0.02 Å, in r²SCAN in a supercell of 210 atoms. HSE06's and PBEsol's are those, plus the method's own difference from r²SCAN in 84 atoms. Each supercell has one k-point, away from Γ, and a cutoff of 420 eV. The dipoles' long-range part has VASP's Born charges in PBEsol, and the electronic permittivity in r²SCAN from our DFT code. It's multiplied by 1.01 in HSE06 and 0.93 in PBEsol, as fitted to their distant force constants.", "Its third- and fourth-order constants were fitted to the forces in small, randomly shaken supercells, in r²SCAN and in PBEsol. HSE06 has no fit of its own. It takes r²SCAN's, with the third order multiplied by 1.01, the ratio of the two methods' cubic forces in one shaken supercell.", "The conductivity is the lattice's alone, with three-phonon, four-phonon and natural isotope scattering, and is a mean over directions unless one is named. Relaxation times were summed over a mesh of 1,701 wavevectors, except in the three lowest branches, which our own script summed over 6,000 distinct ones that crowd towards Γ. There the three- and four-phonon rates are interpolated, with the three-phonon ones near Γ calculated on meshes two and four times as fine. For longer waves than were calculated, both are taken to fall as the square of the frequency. What the full solution of the Boltzmann equation adds to the relaxation times' result was taken from a mesh of 275 wavevectors, and the tunnelling between branches was added."], "known_error": "This method missed our pass mark against measurements at 300 K. For 11 impurities that give few free carriers, r²SCAN's added thermal resistivity is typically off by a factor of 1.6, either way, where the mark was 1.5. The worst three are off by 2.5 to 3, and the conductivity itself typically by 22%. Of 21 pairs of their samples that differ clearly, 15 are in the right order. A twelfth impurity gave no result. It's much worse for dopants that give free carriers. For five in Si, 3C-SiC and GaN, the measured added resistivity is typically four times r²SCAN's, and can be far more, probably because the carriers' own scattering is left out. So these values aren't those of a crystal with that many free carriers. The change in the force constants is cut off beyond the nearest atoms, in every method alike. Against r²SCAN's own forces for a frozen sound wave, on ten dopants, that put the bonds' part of the scattering off by about 10% in the middle of the acoustic band, and by a typical factor of 1.5 (2.7 at worst) at the lowest frequencies tested, either way. Against published calculations of 12 defects, r²SCAN's added resistivity is within 40% for nine. For three shallow dopants it's about two to four times smaller than theirs, which we haven't explained."}, "results": {"r²SCAN": {"mean_conductivity_at_300_K_without_free_carriers_W_per_m_K": {"pure": 208, "1e17 per cm³": 208, "1e18 per cm³": 205, "1e19 per cm³": 188, "1e20 per cm³": 127, "1e21 per cm³": 61.4}, "defects_per_cm3_that_lower_it_by": {"a tenth": 1e+19, "half": 2e+20}, "with_1e20_defects_per_cm3": {"fall_at_300_K_percent": 39, "added_thermal_resistivity_at_300_K_m_K_per_kW": 3.1, "conductivity_at_300_K_with_part_of_the_scattering_W_per_m_K": {"the change of mass alone": 171, "the change of the bonds alone": 147}, "other_conductivities_W_per_m_K": {"across c, at 300 K": {"pure": 143, "with_defects": 94.6}, "along c, at 300 K": {"pure": 337, "with_defects": 193}, "at 200 K": {"pure": 395, "with_defects": 200}, "at 400 K": {"pure": 137, "with_defects": 93.9}, "at 600 K": {"pure": 80.8, "with_defects": 62.3}, "with boundaries that limit free paths to 20 nm, at 300 K": {"pure": 25.1, "with_defects": 19.8}, "with boundaries that limit free paths to 100 nm, at 300 K": {"pure": 66.8, "with_defects": 41.9}, "with boundaries that limit free paths to 1000 nm, at 300 K": {"pure": 143, "with_defects": 79.1}}, "below_which_half_of_the_heat_is_carried_by_relaxation_times_at_300_K": {"frequency_THz": {"pure": 5.0}, "free_path_nm": {"pure": 260}}, "mean_scattering_rates_of_phonons_at_300_K_per_ns": {"2 THz": {"by_the_defects": 0.23, "by_their_mass_alone": 0.055, "by_their_bonds_alone": 0.13, "in_the_pure_crystal": 5.8}, "3 THz": {"by_the_defects": 3.1, "by_their_mass_alone": 0.4, "by_their_bonds_alone": 1.6, "in_the_pure_crystal": 13}, "4 THz": {"by_the_defects": 7.7, "by_their_mass_alone": 0.91, "by_their_bonds_alone": 2.8, "in_the_pure_crystal": 17}, "6 THz": {"by_the_defects": 180, "by_their_mass_alone": 11, "by_their_bonds_alone": 110, "in_the_pure_crystal": 37}, "8 THz": {"by_the_defects": 99, "by_their_mass_alone": 44, "by_their_bonds_alone": 94, "in_the_pure_crystal": 52}, "12 THz": {"by_the_defects": 76, "by_their_mass_alone": 25, "by_their_bonds_alone": 71, "in_the_pure_crystal": 86}}}, "lowest_resonance": {"frequency_THz": 5.2}, "the_guest's_neighbours": [{"to": "3 Si", "distance_Å": 2.09, "stretching_constant_eV_per_Å2": 12.2}], "N's_neighbours_in_the_pure_crystal": [{"to": "3 Si", "distance_Å": 1.73, "stretching_constant_eV_per_Å2": 16.2}], "principal_stiffnesses_against_moving_that_atom_alone_eV_per_Å2": {"S": [6.6, 29.8, 29.8], "N in the pure crystal": [10.6, 39.2, 39.2]}}, "HSE06": {"mean_conductivity_at_300_K_without_free_carriers_W_per_m_K": {"pure": 207, "1e17 per cm³": 207, "1e18 per cm³": 205, "1e19 per cm³": 187, "1e20 per cm³": 126, "1e21 per cm³": 60.6}, "defects_per_cm3_that_lower_it_by": {"a tenth": 1e+19, "half": 2e+20}, "with_1e20_defects_per_cm3": {"fall_at_300_K_percent": 39, "added_thermal_resistivity_at_300_K_m_K_per_kW": 3.1, "conductivity_at_300_K_with_part_of_the_scattering_W_per_m_K": {"the change of mass alone": 170, "the change of the bonds alone": 146}, "other_conductivities_W_per_m_K": {"across c, at 300 K": {"pure": 143, "with_defects": 93.9}, "along c, at 300 K": {"pure": 336, "with_defects": 190}, "at 200 K": {"pure": 391, "with_defects": 197}, "at 400 K": {"pure": 137, "with_defects": 93.6}, "at 600 K": {"pure": 81.0, "with_defects": 62.3}, "with boundaries that limit free paths to 20 nm, at 300 K": {"pure": 25.3, "with_defects": 19.9}, "with boundaries that limit free paths to 100 nm, at 300 K": {"pure": 67.2, "with_defects": 42.2}, "with boundaries that limit free paths to 1000 nm, at 300 K": {"pure": 143, "with_defects": 78.9}}, "below_which_half_of_the_heat_is_carried_by_relaxation_times_at_300_K": {"frequency_THz": {"pure": 5.0}, "free_path_nm": {"pure": 260}}, "mean_scattering_rates_of_phonons_at_300_K_per_ns": {"2 THz": {"by_the_defects": 0.23, "by_their_mass_alone": 0.055, "by_their_bonds_alone": 0.14, "in_the_pure_crystal": 6.0}, "3 THz": {"by_the_defects": 3.1, "by_their_mass_alone": 0.4, "by_their_bonds_alone": 1.6, "in_the_pure_crystal": 13}, "4 THz": {"by_the_defects": 7.9, "by_their_mass_alone": 0.91, "by_their_bonds_alone": 2.9, "in_the_pure_crystal": 17}, "6 THz": {"by_the_defects": 180, "by_their_mass_alone": 11, "by_their_bonds_alone": 110, "in_the_pure_crystal": 37}, "8 THz": {"by_the_defects": 98, "by_their_mass_alone": 44, "by_their_bonds_alone": 96, "in_the_pure_crystal": 53}, "12 THz": {"by_the_defects": 76, "by_their_mass_alone": 26, "by_their_bonds_alone": 72, "in_the_pure_crystal": 86}}}, "lowest_resonance": {"frequency_THz": 5.2}, "the_guest's_neighbours": [{"to": "3 Si", "distance_Å": 2.09, "stretching_constant_eV_per_Å2": 12.4}], "N's_neighbours_in_the_pure_crystal": [{"to": "3 Si", "distance_Å": 1.73, "stretching_constant_eV_per_Å2": 16.6}], "principal_stiffnesses_against_moving_that_atom_alone_eV_per_Å2": {"S": [6.4, 30.2, 30.2], "N in the pure crystal": [10.7, 40.0, 40.0]}}, "PBEsol": {"mean_conductivity_at_300_K_without_free_carriers_W_per_m_K": {"pure": 165, "1e17 per cm³": 165, "1e18 per cm³": 163, "1e19 per cm³": 149, "1e20 per cm³": 102, "1e21 per cm³": 48.9}, "defects_per_cm3_that_lower_it_by": {"a tenth": 1.1e+19, "half": 2.1e+20}, "with_1e20_defects_per_cm3": {"fall_at_300_K_percent": 38, "added_thermal_resistivity_at_300_K_m_K_per_kW": 3.7, "conductivity_at_300_K_with_part_of_the_scattering_W_per_m_K": {"the change of mass alone": 138, "the change of the bonds alone": 117}, "other_conductivities_W_per_m_K": {"across c, at 300 K": {"pure": 113, "with_defects": 75.6}, "along c, at 300 K": {"pure": 267, "with_defects": 155}, "at 200 K": {"pure": 306, "with_defects": 156}, "at 400 K": {"pure": 110, "with_defects": 76.1}, "at 600 K": {"pure": 65.5, "with_defects": 50.8}, "with boundaries that limit free paths to 20 nm, at 300 K": {"pure": 23.3, "with_defects": 18.4}, "with boundaries that limit free paths to 100 nm, at 300 K": {"pure": 59.0, "with_defects": 37.7}, "with boundaries that limit free paths to 1000 nm, at 300 K": {"pure": 118, "with_defects": 67.6}}, "below_which_half_of_the_heat_is_carried_by_relaxation_times_at_300_K": {"frequency_THz": {"pure": 4.9}, "free_path_nm": {"pure": 210}}, "mean_scattering_rates_of_phonons_at_300_K_per_ns": {"2 THz": {"by_the_defects": 0.31, "by_their_mass_alone": 0.068, "by_their_bonds_alone": 0.18, "in_the_pure_crystal": 7.8}, "3 THz": {"by_the_defects": 3.7, "by_their_mass_alone": 0.44, "by_their_bonds_alone": 1.7, "in_the_pure_crystal": 17}, "4 THz": {"by_the_defects": 11, "by_their_mass_alone": 1.0, "by_their_bonds_alone": 3.3, "in_the_pure_crystal": 21}, "6 THz": {"by_the_defects": 150, "by_their_mass_alone": 14, "by_their_bonds_alone": 97, "in_the_pure_crystal": 45}, "8 THz": {"by_the_defects": 88, "by_their_mass_alone": 39, "by_their_bonds_alone": 83, "in_the_pure_crystal": 66}, "12 THz": {"by_the_defects": 86, "by_their_mass_alone": 27, "by_their_bonds_alone": 77, "in_the_pure_crystal": 110}}}, "lowest_resonance": {"frequency_THz": 4.9}, "the_guest's_neighbours": [{"to": "3 Si", "distance_Å": 2.1, "stretching_constant_eV_per_Å2": 11.9}], "N's_neighbours_in_the_pure_crystal": [{"to": "3 Si", "distance_Å": 1.73, "stretching_constant_eV_per_Å2": 16.2}], "principal_stiffnesses_against_moving_that_atom_alone_eV_per_Å2": {"S": [5.5, 28.1, 28.1], "N in the pure crystal": [9.2, 37.8, 37.8]}}}, "agreement": "At 300 K, 1e20 of these defects per cm³ lower the mean conductivity by 39% in r²SCAN, 39% in HSE06 and 38% in PBEsol. So the methods roughly agree on the added resistivity, whose largest value is 1.22 times the smallest. Beside that of the N that it replaces, the guest's mean stiffness is 26% lower in r²SCAN, 26% lower in HSE06 and 27% lower in PBEsol. In every method the change of the bonds alone scatters more than that of mass. The lowest resonance is at 5.2 THz in r²SCAN, 5.2 THz in HSE06 and 4.9 THz in PBEsol.", "structure": {"host": {"cell_in_Å": {"r²SCAN": {"a": 7.605, "c": 2.906}, "HSE06": {"a": 7.598, "c": 2.902}, "PBEsol": {"a": 7.626, "c": 2.911}}, "sites_in_r²SCAN": [["Si", "6h", 0.1754, 0.406, 0.25], ["N", "2c", 0.3333, 0.6667, 0.25], ["N", "6h", 0.3303, 0.299, 0.25]], "starting_structure": "a measured one from the Crystallography Open Database"}, "the_guest's_place_in_r²SCAN_as_fractions_of_the_cell": [0.333, 0.667, 0.25], "nearby_atoms_in_r²SCAN_in_Å_from_the_guest_with_x_along_a_and_y_in_the_plane_of_a_and_b": [["S", 0.0, 0.0, 0.0], ["Si", -0.22, -2.08, 0.0], ["Si", -1.69, 1.23, 0.0], ["Si", 1.91, 0.85, 0.0], ["N", 1.41, -2.53, 0.0], ["N", -2.89, 0.04, 0.0], ["N", 1.48, 2.48, 0.0], ["N", 0.0, 0.0, -2.89], ["N", 0.0, 0.0, 2.89], ["N", 2.53, 0.29, 1.48], ["N", -1.02, -2.34, 1.48], ["N", -1.52, 2.05, 1.48], ["N", 2.53, 0.29, -1.48], ["N", -1.02, -2.34, -1.48], ["N", -1.52, 2.05, -1.48]]}, "notes": {"on all the methods": ["These values are for this defect alone, spread at random, with no clusters or precipitates. The higher concentrations may be far more than the crystal can dissolve.", "A charged defect comes with free carriers or with other defects that balance its charge, and their own scattering is left out, as is any heat that carriers conduct. For a shallow dopant, the free carriers can scatter more than the dopant does.", "The charge's pull on the ions is included only within the supercell. In 16 tests in r²SCAN, carrying it on to 11 Å by Coulomb's law typically raised the added resistivity by about 10% (from −4 to +21%), so it's probably a little low here, unless other charges screen that pull. The rates at the lowest frequencies typically rose by half, and at most nearly threefold, while some others fell. In 56 more tests it moved the lowest resonance by over 10% in about a tenth, and at most by a factor of two.", "In r²SCAN the defect has less symmetry in the small supercell than in the large one. So where HSE06 and PBEsol split neighbours or stiffnesses that are alike in r²SCAN, that's probably their small supercell's doing.", "Spin–orbit coupling is left out.", "In r²SCAN, the added resistivity at 1e20 per cm³ changes by 0.9% without the finest mesh of wavevectors, by relaxation times, and by 1.2% if the second neighbours' own force constants come from the strain alone.", "Our conductivity of pure β-Si3N4 is about twice the measured one in r²SCAN and HSE06, and 1.5 times in PBEsol. Li and others (1999) found 69 W/(m K) across c and 180 along it, in single grains of a ceramic, and Tatsumi, Togo and Tanaka (arXiv:1612.08480), who quote that, calculated nearly the same. We haven't explained the gap, though fresh force constants in PBEsol gave our own value again within 5%. So our conductivities, and the shares by which defects lower them, may be much too high.", "The pure crystal's own force constants and scattering rates were calculated once beforehand, in 600 core-hours, which the runs below leave out.", "VASP prints its BRMIX warning once in a charged cell's first, rough run, since that starts from neutral atoms' density. That one is harmless."]}, "run_times": ["r²SCAN relaxation in VASP (84 atoms): 250 s on 16 vCPUs (AMD EPYC).", "r²SCAN force constants in VASP, 2 runs (84 atoms): 409 to 1,729 s each on 16 vCPUs (AMD EPYC, Intel Xeon).", "the change in the force constants, and the supercell's stability, 4 runs: 2 to 3 s each on 4 vCPUs (AMD EPYC, Intel Xeon).", "r²SCAN relaxation in VASP (210 atoms): 682 s on 32 vCPUs (AMD EPYC).", "r²SCAN force constants in VASP, 4 runs (210 atoms): 882 to 2,061 s each on 32 vCPUs (AMD EPYC, Intel Xeon).", "the T-matrix, and the Boltzmann equation in phono3py, 3 runs: 164 to 186 s each on 16 vCPUs (Intel Xeon).", "the scattering's phase shifts, for any resonances, 3 runs: 73 to 94 s each on 16 vCPUs (AMD EPYC, Intel Xeon).", "HSE06 relaxation in VASP (84 atoms): 455 s on 16 vCPUs (AMD EPYC).", "HSE06 force constants in VASP, 3 runs (84 atoms): 960 to 1,725 s each on 16 vCPUs (AMD EPYC, Intel Xeon).", "PBEsol relaxation in VASP (84 atoms): 155 s on 16 vCPUs (Intel Xeon).", "PBEsol force constants in VASP (84 atoms): 720 s on 16 vCPUs (AMD EPYC)."]}